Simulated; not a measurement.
{"formula": "SrInBi4", "space_group": "Cmcm", "property": "plasma frequency and Fermi velocity", "method": {"name": "r²SCAN+rVV10", "program": "The DFT code and BoltzTraP2 26.3.1", "known_error": "In our tests on 28 metals, its plasma frequencies missed the measured ones by 13% in the median and were mostly too high, most of all in the magnets Fe and FeSn, at 1.7 and 2.6 times the measured."}, "notes": ["BoltzTraP2 interpolated the bands from 12820 irreducible k-points. The sums over the Fermi surface are at 300 K, without spin–orbit coupling. The plasma frequency is Drude's, unscreened. All electrons are taken to have one mean free path λ, which isn't calculated. Correlations that make electrons heavier are left out."], "caution": "The crystal's structure or ground state is in some doubt; see the notes after the results.", "structure": {"cell": {"a": 6.846, "b": 18.488, "c": 6.248}, "sites": [["Sr", "4c", 0, 0.0996, 0.25], ["In", "4c", 0, 0.5952, 0.25], ["Bi", "8g", 0.2297, 0.4324, 0.25], ["Bi", "8g", 0.2771, 0.2631, 0.25]], "relaxed_in": "r²SCAN+rVV10", "starting_structure": "a calculated one from the Alexandria database"}, "values": {"plasma_frequency_eV": 4.39, "rms_fermi_velocity_1e5_m_per_s": 6.2, "resistivity_times_mean_free_path_1e-16_ohm_m2": 18.0, "lowest_plasma_frequency_eV": 3.82, "highest_plasma_frequency_eV": 4.66, "resistivity_times_mean_free_path_along_best_axis_1e-16_ohm_m2": 15.7, "resistivity_times_mean_free_path_along_worst_axis_1e-16_ohm_m2": 23.2}, "ground_state": {"method": "r²SCAN+rVV10", "program": "dft", "energy_above_hull_meV_per_atom": 120, "magnetic_order": "none"}, "notes_on_the_results": {"notes": ["The plasma frequency is 4.66 eV along a, 4.63 along b and 3.82 along c, with a root mean square of 4.39. On their own k-mesh, these sums have 0.63 states per eV and atom at the Fermi level.", "The resistivity times λ is 15.7 × 10⁻¹⁶ Ω m² along a, 16.8 along b and 23.2 along c, with a harmonic mean of 18.0.", "The remaining notes are on the crystal's structure and ground state.", "The crystal's relaxation moved far from the starting structure."]}, "run_times": {"this_property": ["r²SCAN+rVV10 single point with band energies, 22 runs (12 atoms, 144 k-points): from 7 s (bands at 42 k-points) to 4.1 min (bands at 1,603 k-points) on 16 vCPUs, summing to 30 min.", "BoltzTraP2, band interpolation and Boltzmann transport, 5 runs (12 atoms): from 5 s (9 bands, 42 irreducible k-points) to 23 s (10 bands, 1,710 irreducible k-points) on 4 vCPUs (Intel Xeon), summing to 50 s.", "BoltzTraP2, band interpolation and Boltzmann transport, 2 runs (12 atoms, 10 bands): 1.7 min (4,684 irreducible k-points) and 12 min (12,820 irreducible k-points) on 32 vCPUs.", "Together these used 16 vCPU-hours."]}}